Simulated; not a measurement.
{"formula": "La3CuGeSe7", "space_group": "P6_3", "property": "phonon spectrum", "method": {"name": "harmonic phonons by finite displacements in r²SCAN+rVV10", "program": "The DFT code for the forces and phonopy 4.13 for the interpolation, with our own scripts for the force constants and sums", "known_error": "In our tests of r²SCAN on insulators without moments, the highest optical frequency at Γ, without any longitudinal shift, was typically 1.3% from the measured one (91 crystals) and the entropy at 298 K 1.2% (62), with nine in ten within about 6 and 4%, but one soft polar mode was 30% too low."}, "notes": ["The force constants are from frozen waves at 4 distinct wavevectors, on a superlattice that is at least 12 Å across.", "The LO–TO splitting is from Born charges and ε∞ found by perturbation theory with r²SCAN.", "The optical frequencies at Γ are without the shift of the longitudinal modes.", "The sums over the modes are given whether or not the crystal survives to each temperature, and leave out anharmonicity and thermal expansion.", "An instability between the calculated wavevectors could be missed, as could a weak one to a uniform strain.", "The Debye temperature is that of a Debye spectrum with the same mean frequency, and can lie far from the usual one, which rests on the sound waves.", "The dispersion's lines are in the reciprocal axes of the conventional cell, and run from Γ up to the wave that doubles the primitive cell. A point with * is interpolated, which is least sure for the lowest branches, and can make a real mode imaginary. At ζ = 0 the longitudinal modes have their shift for that direction.", "The remaining notes are on the crystal's structure and ground state.", "r²SCAN+rVV10 puts Cu's and Ag's filled d levels too high, so such a compound's gap is typically 0.6 to 1.1 eV too narrow, and can close."], "structure": {"cell": {"a": 10.718, "c": 6.154}, "sites": [["La", "6c", 0.1306, 0.3562, 0], ["Cu", "2a", 0, 0, 0.0274], ["Ge", "2b", "1/3", "2/3", 0.4147], ["Se", "2b", "1/3", "2/3", 0.7924], ["Se", "6c", 0.0926, 0.2524, 0.5165], ["Se", "6c", 0.1006, 0.5797, 0.2644]], "relaxed_in": "r²SCAN+rVV10", "starting_structure": "a measured one from the Crystallography Open Database"}, "values": {"has_imaginary_modes": false, "highest_frequency_cm-1": 305, "optical_frequencies_at_gamma_cm-1": [43, 61, 64, 64, 65, 66, 66, 71, 73, 73, 80, 80, 80, 84, 84, 89, 89, 92, 93, 93, 96, 96, 99, 99, 113, 116, 116, 119, 119, 122, 122, 126, 126, 126, 128, 128, 133, 134, 134, 137, 137, 145, 146, 162, 162, 163, 163, 164, 167, 167, 172, 178, 180, 183, 183, 183, 183, 206, 207, 223, 223, 223, 223, 264, 264, 274, 274, 297, 300], "highest_longitudinal_frequency_at_gamma_cm-1": 305, "frequencies_at_zone_boundary_cm-1": {"M": [35, 36, 39, 40, 60, 60, 62, 62, 63, 65, 71, 71, 75, 75, 78, 81, 82, 85, 88, 89, 91, 93, 96, 97, 102, 103, 105, 107, 112, 112, 115, 116, 120, 121, 123, 127, 129, 130, 131, 132, 133, 134, 135, 137, 140, 144, 160, 162, 164, 164, 166, 167, 172, 178, 178, 181, 183, 184, 191, 200, 205, 206, 223, 223, 223, 224, 264, 271, 274, 276, 298, 299], "A": [53, 53, 55, 55, 61, 61, 63, 63, 65, 65, 68, 68, 83, 83, 84, 84, 87, 87, 88, 88, 91, 91, 98, 98, 105, 105, 105, 105, 111, 111, 116, 116, 122, 122, 128, 128, 128, 128, 137, 137, 140, 140, 141, 141, 146, 146, 164, 164, 165, 165, 167, 167, 172, 172, 176, 176, 181, 181, 184, 184, 210, 210, 222, 222, 222, 222, 269, 269, 270, 270, 304, 304], "L": [55, 55, 57, 57, 60, 60, 62, 62, 66, 66, 72, 72, 78, 78, 83, 83, 87, 87, 91, 91, 93, 93, 99, 99, 101, 101, 107, 107, 112, 112, 120, 120, 123, 123, 126, 126, 131, 131, 133, 133, 134, 134, 140, 140, 146, 146, 160, 160, 162, 162, 166, 166, 174, 174, 178, 178, 182, 182, 187, 187, 209, 209, 222, 222, 222, 222, 270, 270, 270, 270, 304, 304]}, "dispersion_cm-1": {"(ζ, 0, 0)": {"ζ = 0": [0, 0, 0, 43, 61, 64, 64, 65, 66, 66, 71, 73, 73, 80, 81, 81, 84, 84, 89, 89, 92, 93, 93, 96, 99, 99, 100, 113, 116, 118, 119, 119, 122, 122, 126, 126, 126, 128, 128, 133, 134, 135, 137, 137, 145, 146, 162, 162, 163, 163, 164, 167, 172, 178, 178, 180, 183, 183, 183, 206, 206, 207, 223, 223, 223, 223, 264, 274, 274, 274, 297, 300], "ζ = 1/4*": [20, 21, 35, 44, 55, 61, 62, 64, 64, 65, 71, 73, 74, 79, 81, 82, 84, 86, 88, 89, 90, 93, 93, 98, 100, 101, 103, 109, 113, 115, 117, 120, 121, 122, 123, 126, 127, 130, 131, 131, 133, 135, 137, 139, 141, 145, 160, 161, 163, 164, 165, 167, 172, 178, 179, 182, 182, 184, 187, 203, 206, 206, 223, 223, 223, 224, 264, 272, 274, 275, 298, 300], "ζ = 1/2": [35, 36, 39, 40, 60, 60, 62, 62, 63, 65, 71, 71, 75, 75, 78, 81, 82, 85, 88, 89, 91, 93, 96, 97, 102, 103, 105, 107, 112, 112, 115, 116, 120, 121, 123, 127, 129, 130, 131, 132, 133, 134, 135, 137, 140, 144, 160, 162, 164, 164, 166, 167, 172, 178, 178, 181, 183, 184, 191, 200, 205, 206, 223, 223, 223, 224, 264, 271, 274, 276, 298, 299]}, "(ζ, ζ, 0)": {"ζ = 0": [0, 0, 0, 43, 61, 64, 64, 65, 66, 66, 71, 73, 73, 80, 81, 81, 84, 84, 89, 89, 92, 93, 93, 96, 99, 99, 100, 113, 116, 118, 119, 119, 122, 122, 126, 126, 126, 128, 128, 133, 134, 135, 137, 137, 145, 146, 162, 162, 163, 163, 164, 167, 172, 178, 178, 180, 183, 183, 183, 206, 206, 207, 223, 223, 223, 223, 264, 274, 274, 274, 297, 300], "ζ = 1/3*": [36, 43, 46, 46, 47, 47, 61, 66, 69, 69, 73, 73, 75, 76, 77, 77, 81, 86, 88, 88, 93, 93, 97, 97, 102, 104, 106, 106, 110, 110, 116, 118, 118, 121, 121, 124, 127, 130, 133, 133, 134, 135, 135, 138, 138, 144, 162, 163, 164, 164, 167, 167, 170, 176, 178, 181, 181, 193, 193, 193, 205, 205, 223, 223, 224, 224, 265, 273, 273, 276, 299, 299], "ζ = 1/2": [35, 36, 39, 40, 60, 60, 62, 62, 63, 65, 71, 71, 75, 75, 78, 81, 82, 85, 88, 89, 91, 93, 96, 97, 102, 103, 105, 107, 112, 112, 115, 116, 120, 121, 123, 127, 129, 130, 131, 132, 133, 134, 135, 137, 140, 144, 160, 162, 164, 164, 166, 167, 172, 178, 178, 181, 183, 184, 191, 200, 205, 206, 223, 223, 223, 224, 264, 271, 274, 276, 298, 299]}, "(0, 0, ζ)": {"ζ = 0": [0, 0, 0, 45, 61, 64, 64, 66, 66, 67, 71, 73, 73, 80, 81, 81, 84, 84, 89, 89, 93, 93, 93, 96, 96, 99, 99, 113, 116, 116, 119, 119, 122, 126, 126, 126, 128, 128, 132, 134, 134, 137, 137, 142, 146, 150, 162, 162, 163, 163, 167, 167, 171, 172, 178, 183, 183, 183, 183, 188, 206, 208, 223, 223, 223, 223, 264, 264, 274, 274, 300, 305], "ζ = 1/4*": [29, 30, 49, 53, 62, 62, 63, 65, 65, 70, 71, 71, 76, 77, 80, 81, 83, 83, 88, 89, 91, 94, 97, 98, 100, 104, 106, 110, 113, 116, 116, 118, 121, 122, 123, 125, 128, 129, 130, 135, 138, 141, 142, 142, 143, 150, 162, 163, 164, 165, 166, 168, 172, 172, 177, 182, 182, 182, 183, 184, 207, 210, 222, 222, 222, 222, 266, 266, 272, 273, 302, 305], "ζ = 1/2": [53, 53, 55, 55, 61, 61, 63, 63, 65, 65, 68, 68, 83, 83, 84, 84, 87, 87, 88, 88, 91, 91, 98, 98, 105, 105, 105, 105, 111, 111, 116, 116, 122, 122, 128, 128, 128, 128, 137, 137, 140, 140, 141, 141, 146, 146, 164, 164, 165, 165, 167, 167, 172, 172, 176, 176, 181, 181, 184, 184, 210, 210, 222, 222, 222, 222, 269, 269, 270, 270, 304, 304]}}, "density_of_states": {"bin_width_cm-1": 20, "percent_of_modes": [0, 1, 6, 12, 14, 12, 15, 5, 12, 6, 3, 6, 0, 6, 1, 2]}, "mean_frequency_cm-1": 138, "mean_frequency_by_element_cm-1": {"La": 106, "Cu": 133, "Ge": 205, "Se": 142}, "debye_temperature_of_the_mean_frequency_K": 264, "widest_gap_cm-1": 40, "branch_groups": [{"branches": 46, "range_cm-1": [0, 151], "kinetic_energy_percent": {"Se": 53, "La": 34}}, {"branches": 16, "range_cm-1": [159, 210], "kinetic_energy_percent": {"Se": 83, "La": 15}}, {"branches": 4, "range_cm-1": [222, 224], "kinetic_energy_percent": {"Cu": 55, "Se": 44}}, {"branches": 4, "range_cm-1": [264, 276], "kinetic_energy_percent": {"Ge": 58, "Se": 40}}, {"branches": 2, "range_cm-1": [297, 305], "kinetic_energy_percent": {"Ge": 61, "Se": 39}}], "zero_point_energy_meV_per_atom": 25.6, "vibrational_free_energy_meV_per_atom": {"50 K": 25, "100 K": 20, "200 K": -4, "298 K": -39, "600 K": -189, "1000 K": -448}, "vibrational_entropy_J_per_K_mol_atoms": {"50 K": 5.2, "100 K": 14.9, "200 K": 29.2, "298 K": 38.6, "600 K": 55.6, "1000 K": 68.3}, "isochoric_heat_capacity_J_per_K_mol_atoms": {"50 K": 9.8, "100 K": 18.0, "200 K": 22.7, "298 K": 23.9, "600 K": 24.7, "1000 K": 24.8}, "isochoric_specific_heat_at_298_K_J_per_g_K": 0.259, "mean_on_site_force_constant_N_per_m": {"La": 106, "Cu": 85, "Ge": 218, "Se": 109}, "rms_displacement_along_one_axis_at_298_K_Å": {"La": 0.091, "Cu": 0.126, "Ge": 0.091, "Se": 0.095}, "rms_displacement_along_one_axis_at_0_K_Å": {"La": 0.037, "Cu": 0.052, "Ge": 0.041, "Se": 0.043}, "rms_displacement_by_axis_at_298_K_Å": {"La": {"c": 0.095, "perpendicular to c": 0.09}, "Cu": {"c": 0.165, "perpendicular to c": 0.1}, "Ge": {"c": 0.082, "perpendicular to c": 0.096}, "Se": {"c": 0.097, "perpendicular to c": 0.094}}}, "ground_state": {"method": "r²SCAN+rVV10", "program": "dft", "energy_above_hull_meV_per_atom": 0, "magnetic_order": "none"}, "notes_on_the_results": {"notes": ["The zone's boundary is listed only where a wave doubles the cell. The softest mode there has 46% of its kinetic energy on Se and 43% on La, and moves the atoms mostly perpendicular to c."]}, "run_times": {"this_property": ["r²SCAN+rVV10 single point, 109 runs: from 25 s (24 atoms, 72 k-points) to 2.9 min (48 atoms, 36 k-points) on 16 vCPUs (AMD EPYC), summing to 2.9 h.", "r²SCAN DFPT permittivity and Born charges with their ground state (24 atoms, 45 k-points, further k-points of its own for the field's response): 56 s on 16 vCPUs (AMD EPYC).", "phonopy, phonon spectrum and thermal properties from given force constants (24 atoms): 4 s on 4 vCPUs (AMD EPYC).", "phonopy, phonon density of states from given force constants (24 atoms): 2 s on 4 vCPUs (AMD EPYC).", "phonopy, phonon dispersion from given force constants (24 atoms): 2 s on 4 vCPUs (AMD EPYC).", "Together these used 47 vCPU-hours."]}}